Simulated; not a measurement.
{"series": "The resistance of grain boundaries in TiN (rock salt): symmetric tilt about [001]", "what_changes": "the tilt angle, which is 0° on (100). A member keeps its usual name, which may be another description of the same boundary.", "about": "These values are gathered from the members' own records, and the series may have further members that aren't given here. A pair of members is compared in the methods that have both. The methods disagree on it if two put it in opposite orders, each by more than any stated margin, and it's otherwise too close to tell if one is within that margin. Signs are counted likewise. A percentage is null where the mean size is within the margin. Agreement between methods doesn't show that they're right.", "quantities": [{"quantity": "the specific resistance at 300 K, in fΩ m²", "methods_and_checks": ["Landauer transmission from plane-wave DFT, in r²SCAN, PBEsol and LAK (the meta-GGA of Lebeda, Aschebrock and Kümmel), across one flat, ordered boundary that r²SCAN relaxed from potentials' proposals. The resistance leaves out the perfect crystals' ballistic one. We found no usable measurement of the resistance of a boundary or fault in such a compound. On elemental metals' clean boundaries this method missed its lab check, as in earlier studies, since real polycrystals resisted up to several times as much."], "members": [{"member": "Σ25 (710)[001] symmetric tilt boundary, at 16.3°", "note": "In the transmission's longer slab r²SCAN leaves a force of 0.24 eV/Å on a relaxed atom.", "r²SCAN": 1.64, "PBEsol": 1.6, "LAK": 1.63}, {"member": "Σ37 (610)[001] symmetric tilt boundary, at 18.9°", "note": "In the transmission's longer slab r²SCAN leaves a force of 0.21 eV/Å on a relaxed atom.", "r²SCAN": 1.63, "PBEsol": 1.6, "LAK": 1.62}, {"member": "Σ13 (510)[001] symmetric tilt boundary, at 22.6°", "note": "In the transmission's longer slab r²SCAN leaves a force of 0.21 eV/Å on a relaxed atom.", "r²SCAN": 2.01, "PBEsol": 1.97, "LAK": 2.02}, {"member": "Σ17 (410)[001] symmetric tilt boundary, at 28.1°", "note": "In the transmission's longer slab r²SCAN leaves a force of 0.22 eV/Å on a relaxed atom.", "r²SCAN": 2.72, "PBEsol": 2.61, "LAK": 2.76}, {"member": "Σ5 (310)[001] symmetric tilt boundary, at 36.9°", "note": "In the transmission's longer slab r²SCAN leaves a force of 0.21 eV/Å on a relaxed atom.", "r²SCAN": 1.61, "PBEsol": 1.49, "LAK": 1.64}, {"member": "Σ29 (520)[001] symmetric tilt boundary, at 43.6°", "note": "In the transmission's longer slab r²SCAN leaves a force of 0.19 eV/Å on a relaxed atom.", "r²SCAN": 1.53, "PBEsol": 1.48, "LAK": 1.55}, {"member": "Σ29 (730)[001] symmetric tilt boundary, at 46.4°", "note": "In the transmission's longer slab r²SCAN leaves a force of 0.17 eV/Å on a relaxed atom.", "r²SCAN": 1.66, "PBEsol": 1.59, "LAK": 1.69}, {"member": "Σ5 (210)[001] symmetric tilt boundary, at 53.1°", "note": "In the transmission's longer slab r²SCAN leaves a force of 0.14 eV/Å on a relaxed atom.", "r²SCAN": 1.8, "PBEsol": 1.75, "LAK": 1.87}, {"member": "Σ17 (530)[001] symmetric tilt boundary, at 61.9°", "note": "In the transmission's longer slab r²SCAN leaves a force of 0.20 eV/Å on a relaxed atom.", "r²SCAN": 0.881, "PBEsol": 0.855, "LAK": 0.891}, {"member": "Σ13 (320)[001] symmetric tilt boundary, at 67.4°", "note": "In the transmission's longer slab r²SCAN leaves a force of 0.19 eV/Å on a relaxed atom.", "r²SCAN": 1.06, "PBEsol": 1.03, "LAK": 1.05}, {"member": "Σ25 (430)[001] symmetric tilt boundary, at 73.7°", "note": "In the transmission's longer slab r²SCAN leaves a force of 0.21 eV/Å on a relaxed atom.", "r²SCAN": 0.774, "PBEsol": 0.744, "LAK": 0.778}, {"member": "Σ41 (540)[001] symmetric tilt boundary, at 77.3°", "note": "Few or none of the search's random starts led straight to this form, so a lower one may well exist. A lower candidate was set aside, since its grains had distorted to their middles or its relaxation hadn't ended. In the transmission's longer slab r²SCAN leaves a force of 0.24 eV/Å on a relaxed atom.", "r²SCAN": 0.639, "PBEsol": 0.625, "LAK": 0.636}], "agreement": {"margin": 0.02, "all methods": {"on_each_member's_sign": {"agree": 12, "disagree": 0}, "on_each_pair's_order": {"agree": 60, "disagree": 0, "too_close_to_tell": 6}}, "PBEsol against r²SCAN": {"on_each_member's_sign": {"agree": 12, "disagree": 0}, "on_each_pair's_order": {"agree": 61, "disagree": 0, "too_close_to_tell": 5}, "mean_difference": -0.0508, "mean_absolute_difference_as_percent_of_the_mean_size": 3.4, "mean_absolute_difference_in_changes_between_members_as_percent_of_their_mean_size": 5.4}, "LAK against r²SCAN": {"on_each_member's_sign": {"agree": 12, "disagree": 0}, "on_each_pair's_order": {"agree": 62, "disagree": 0, "too_close_to_tell": 4}, "mean_difference": 0.0151, "mean_absolute_difference_as_percent_of_the_mean_size": 1.4, "mean_absolute_difference_in_changes_between_members_as_percent_of_their_mean_size": 4.2}}}]}